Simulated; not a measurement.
{"formula": "Ba2MgUS6", "space_group": "P2_1/c", "property": "refractive index and optical absorption", "method": {"name": "r²SCAN+rVV10 by independent particles, moved to HSE06's gap, without excitons, local fields, phonons or spin–orbit coupling", "program": "dft", "known_error": "In our tests on 54 crystals with direct gaps over 1.2 eV, it missed the refractive index measured below the gap by 3% on average, while Abbe numbers were about a quarter too high, and absorption near the edge was often only half the measured."}, "notes": ["The onsets share the error of HSE06's gap. In our three tests on gaps that end in an empty f level, HSE06 without spin–orbit coupling lay 0 to 1.1 eV above the measured optical gap.", "Coordinates of k are in the reciprocal axes of the conventional cell.", "The remaining notes are on the crystal's structure and ground state.", "With spin–orbit coupling a gap in r²SCAN+rVV10 is usually too narrow, so it needn't be nearer the real one than the gap without."], "caution": "Some of these results are doubtful; see the notes after them.", "values": {"refractive_index_at_long_wavelengths": 2.51, "electronic_permittivity": 6.29, "refractive_index_at_589_nm": 2.83, "refractive_index_at_589_nm_by_polarisation": {"along b": 2.82, "at 15° from c": 2.83, "at 50° from a": 2.85}, "birefringence_at_long_wavelengths": 0.015, "birefringence_at_589_nm": 0.029, "abbe_number": null, "onset_of_direct_absorption_at_1_per_μm_eV": 2.48, "onset_above_band_gap_eV": 0.45, "onset_of_direct_absorption_at_10_per_μm_eV": 2.59, "direct_absorption_at_589_nm_per_μm": 0, "efficiency_of_an_ideal_solar_cell_0.5_μm_thick_by_direct_absorption_percent": 13.0}, "structure": {"cell": {"a": 7.067, "b": 7.105, "c": 12.247, "beta": 125.08}, "sites": [["Ba", "4e", 0.2395, 0.0425, 0.7482], ["Mg", "2a", 0, 0, 0], ["U", "2d", 0.5, 0, 0.5], ["S", "4e", 0.1824, 0.2119, 0.4672], ["S", "4e", 0.2576, 0.7139, 0.4685], ["S", "4e", 0.3134, 0.0041, 0.2511]], "relaxed_in": "r²SCAN+rVV10", "starting_structure": "a calculated one from the Alexandria database"}, "ground_state": {"method": "r²SCAN+rVV10", "program": "dft", "energy_above_hull_meV_per_atom": 0, "magnetic_order": "none"}, "notes_on_the_results": {"notes": ["Every transition is moved up by 1.09 eV, which makes the least direct gap 2.13 eV, as in HSE06. The band gap in HSE06 is 2.03 eV, and without phonons nothing is absorbed between the two.", "The transition across r²SCAN+rVV10's least direct gap, at the zone-boundary point k = (0.5, 0.5, −0.5), is forbidden or nearly so: its Kane energy 2|p|²/m is under 0.01 eV. The first transition at that point whose mean Kane energy is 1 eV or more lies 2.80 eV higher.", "Direct absorption that is under 1 per μm, but can still matter in a thick piece, begins at the least direct gap of 2.13 eV.", "The polarisations' onsets lie close together: their spread, from where one reaches 1 per μm to where all do, is 0.03 eV.", "Up to 9 eV, the mean ε₂, smoothed by 0.1 eV, has peaks of 5.6 at 2.8 eV, 5.8 at 4.5 eV and 6.7 at 6.2 eV.", "The mean index rises by 0.7227 from 656 to 486 nm, for an Abbe number of 2.5, which doesn't count, since the crystal absorbs at or near those wavelengths.", "Sunlight (AM1.5G) offers 13.9 mA/cm² above the band gap of 2.03 eV, of which a film 500 nm thick on a mirror, with no reflection at its front, absorbs 8.2 by direct transitions. With only the radiative loss of a perfect absorber with that gap, a film's efficiency would be 13.0%. That is as uncertain as the absorption near the edge.", "The shift exceeds the gap that it corrects, so the strength of the absorption near the edge is uncertain. With an empty 5f shell, the real absorption can begin far under HSE06's gap. UO₃'s begins about 1 eV under it (Wei et al., Chem. Sci. 16, 6744, 2025), and uranyl salts absorb from 2.5 eV (Skrodzki et al., Sci. Rep. 8, 11629, 2018), though our HSE06 gives UO₂F₂ a gap of 5.0 eV. If p, d or f levels of uranium form a band edge, spin–orbit coupling mixes them, which can brighten a weak or forbidden transition, though not one that parity forbids. r²SCAN+rVV10 misplaces the f levels of uranium, so the transitions from or to them are unreliable.", "Spin–orbit coupling, which is left out, narrows the least direct gap by 0.31 eV, and may move the onsets by as much. The absorption at 589 nm could then be much stronger. A solar cell's efficiency could be far from this one.", "The remaining notes are on the crystal's structure and ground state.", "At its size, the gap in r²SCAN+rVV10 is typically 20 to 40% too narrow, by our tests, and can be under half the real one."]}, "run_times": {"this_property": ["HSE06 single point with band energies (20 atoms, 36 k-points, bands at 6 k-points): 5.3 min on 32 vCPUs (Intel Xeon).", "r²SCAN+rVV10 single point with independent-particle optics (20 atoms, 36 k-points, 18-point k-mesh for the optics, 216 bands, k·p interpolation between the k-points): 19 s on 16 vCPUs (AMD EPYC).", "r²SCAN+rVV10 single point with independent-particle optics (20 atoms, 36 k-points, 1 k-point for the optics, 74 empty bands): 50 s on 16 vCPUs (Intel Xeon).", "Together these used 3.1 vCPU-hours."]}}